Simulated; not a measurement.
{"formula": "ThNF", "space_group": "R-3m", "property": "point defect", "of": {"defect": "N vacancy"}, "method": {"name": "HSE06 supercell at one k-point, with the atoms held where r²SCAN left them after a search in PBEsol, and corrected for its size", "program": "VASP 6.6.1, with our DFT code for the band gap and the permittivities, and pydefect 0.10.1 for the correction", "known_error": "Seven anion vacancies' levels were 0.5 eV from measured ones on average."}, "notes": ["Charges from +3 to +1 were calculated, in a supercell of 66 atoms whose images lie 10.6 Å apart. There, at one mean-value k-point, away from Γ, VASP relaxed six defect structures with PBEsol, and then, with r²SCAN, the best at each charge that the defect held. A relaxation stops, often at its first step in the second functional, once it is predicted to gain under 4 meV more in the first or 8 meV in the second, and that gain is counted. One that runs out of steps may have up to 50 meV left. The size correction (after Kumagai and Oba) uses a static permittivity of 16 to 20 by axis.", "The remaining notes are on the crystal's structure and ground state.", "The gap in r²SCAN is typically 20 to 30% too narrow, by our tests."], "caution": "Some of these results are doubtful; see the notes after them.", "values": {"host_band_gap_eV": 3.29, "stable_charges": null, "transition_levels": [{"charges": "+3/+2", "above_valence_band_eV": 0.99, "below_conduction_band_eV": 2.3}, {"charges": "+2/+1", "above_valence_band_eV": null, "below_conduction_band_eV": null}, {"charges": "+1/0", "above_valence_band_eV": null, "below_conduction_band_eV": null}]}, "structure": {"cell": {"a": 4.008, "c": 20.323}, "sites": [["Th", "6c", 0, 0, 0.2387], ["N", "6c", 0, 0, 0.1223], ["F", "6c", 0, 0, 0.3681]], "relaxed_in": "r²SCAN", "starting_structure": "a calculated one from the Materials Project"}, "ground_state": {"method": "r²SCAN", "program": "our DFT code", "energy_above_hull_meV_per_atom": 0, "magnetic_order": "none"}, "notes_on_the_results": {"notes": ["VASP then ran HSE06 on three of the defect's structures and on the perfect cell, with the atoms held. Those are the states that were stable in r²SCAN or might become so, and the hybrid hasn't tested any other charge. The valence-band top is the perfect cell's highest level, moved by r²SCAN's step from its k-point to the true top, and the gap of 3.3 eV is HSE06's by our DFT code. These values leave out spin–orbit coupling, which narrows the ground state's gap by 0.02 eV.", "The study in r²SCAN has these doubts. A separate search, for the crystal's doping limits, found this defect lower, with a formation energy at the valence-band top of 3.88 eV at a charge of −1, 6.94 eV at −2 and 10.21 eV at −3. So which charges are stable isn't settled, nor is any level or energy that this undercuts. With the Fermi level at the valence-band top, F on N's site and a distant vacancy of F together cost 1.1 eV less, so there this vacancy may turn into such a pair. The hybrid ran only on its structures, so a level beside a charge of +1, 0, −1, −2 and −3 isn't settled here either.", "As the Fermi level rises through the gap, the defect's charge seems to go from +3 to +2, then +1, then 0. (+3/+2) lies 0.99 eV above the valence-band top and 2.30 eV below the conduction-band bottom. (+2/+1) isn't settled, and came out 1.73 eV above the valence-band top and 1.56 eV below the conduction-band bottom. (+1/0) isn't settled: at a charge of 0, its electron might trap itself in so polar a crystal, and no distortion that would trap it was calculated. It isn't known whether the defect can turn negative.", "Counting from the valence-band top, the study from r²SCAN's energies, in the same gap, has (+3/+2) at 0.90 eV; (+2/+1) at 1.79 eV; (+1/0) not settled.", "At a charge of +3, its 4 nearest Th (at first 2.38 Å away) move about 0.25 Å outwards. At a charge of +2, with one unpaired electron and 86% of the atoms' spin on four Th, its 4 nearest Th (at first 2.38 Å away) move about 0.15 Å outwards. At a charge of +1, its 4 nearest Th (at first 2.38 Å away) move about 0.1 Å outwards.", "Much of the conduction-band bottom lies on Th, whose 5f levels r²SCAN misplaces, so the defect's levels are less sure than usual.", "HSE06 often makes so wide a gap too narrow, by a few tenths of an eV or, in the widest, by over 2 eV, so levels may lie further from one edge or both than is given, and one just inside the true gap may be missed."]}, "run_times": {"this_property": ["Our DFT code, r²SCAN single point (6 atoms, 108 k-points): 3 s on 4 vCPUs (AMD EPYC).", "Our DFT code, HSE06 single point with band energies (6 atoms, 108 k-points, bands at 1 k-point): 15 s on 16 vCPUs (Intel Xeon).", "Our DFT code, r²SCAN single point with band energies (6 atoms, 196 k-points, bands at 4 k-points): 8 s on 4 vCPUs (Intel Xeon).", "Our DFT code, r²SCAN DFPT Γ-point phonons, permittivity and Born charges with their ground state (6 atoms, 196 k-points, further k-points of its own for the field's response): 20 s on 16 vCPUs (Intel Xeon).", "pydefect, finite-size charge corrections, 12 runs: 1 to 3 s each on 4 vCPUs (AMD EPYC), summing to 24 s.", "Its runs, timed or not, include those on the perfect crystal, and the semilocal search for the defect's structures."]}}